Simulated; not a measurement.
{"formula": "Zr3IBr7", "space_group": "P3m1", "property": "Bader charges", "method": {"name": "r²SCAN+rVV10, with Bader's analysis of the density", "program": "our DFT code", "known_error": "In our tests on over 100 crystals, our DFT code's and VASP's mean charges of an element differed by 0.01 e in the median, and by about 0.3 e at most, in perchlorates, where our DFT code's match a calculation with all the electrons."}, "notes": ["A Bader charge is not an oxidation state: in a salt it's usually smaller, and in an alloy it also counts how the atoms share the space.", "Our own script averages the atoms' charges, and gives any maximum of the density on a bond between two like atoms of a non-metal or metalloid to those atoms.", "The values leave out spin–orbit coupling.", "The remaining notes are on the crystal's structure and ground state.", "Without a U, the gap in r²SCAN+rVV10 of a compound with moments on an open d shell can be several times too narrow.", "r²SCAN+rVV10 can choose the wrong magnetic order, or give one to a crystal that really has none."], "caution": "The crystal's structure or ground state is in some doubt; see the notes after the results.", "structure": {"cell": {"a": 7.44, "c": 6.909}, "sites": [["Zr", "3d", 0.1436, 0.8564, 0], ["I", "1a", 0, 0, 0.3224], ["Br", "1b", "1/3", "2/3", 0.7785], ["Br", "3d", 0.5011, 0.4989, 0.2122], ["Br", "3d", 0.8296, 0.1704, 0.7523]], "relaxed_in": "r²SCAN+rVV10", "starting_structure": "a calculated one from the Alexandria database"}, "values": {"mean_charges_e": {"Zr": 1.68, "I": -0.54, "Br": -0.64}, "mean_basin_volumes_Å3": {"Zr": 15.2, "I": 38.6, "Br": 35.0}}, "ground_state": {"method": "r²SCAN+rVV10", "program": "our DFT code", "energy_above_hull_meV_per_atom": 0, "magnetic_order": "ferromagnetic", "kind_of_order_is_decided_in_this_method": false}, "notes_on_the_results": {"notes": ["The remaining notes are on the crystal's structure and ground state.", "The magnetic order is undecided, since the lowest states are too close to rank with confidence.", "The gap depends on the order: in r²SCAN+rVV10 and on the same k-points, another state, with opposed spins and no net moment, has a gap that is 0.16 eV wider."]}, "run_times": {"this_property": ["Our DFT code, r²SCAN+rVV10 single point with Bader charges (11 atoms, 144 k-points, spin-polarised): 38 s on 16 vCPUs (Intel Xeon)."]}}